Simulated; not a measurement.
{"formula": "Pd2PtSn8", "space_group": "P-1", "property": "orbital make-up of the electronic states", "method": {"name": "r²SCAN, with Löwdin's projections of the states", "program": "our DFT code", "known_error": "In our tests on 61 crystals, our DFT code and VASP agreed within 0.05 eV on a centre and 1 point on a share nine times in ten, but another choice of orbitals often changes a share by 10 to 60% of itself, and typically moves a centre by 0.1 eV, or by 0.3 for an early metal's d and 0.7 for a metal's p."}, "notes": ["Our DFT code projects the states on free atoms' orbitals, made orthogonal by Löwdin's method, and our own script averages over energy, so counts and shares are approximate.", "A shell's centre is the mean energy of the middle 80% of its filled states, over all its element's atoms, and its marks are the means around their 10% and 90% points. Its count includes its share of the bonds, so a formally empty shell has one too.", "Energies are from the Fermi level, and states are counted down to −12 eV, or −17 for Sn 5s and Sn 5p. A shell may have gaps between its marks, so its centre is a mean and needn't be a level. Weight in a distant band can pull a mark far out, and the centre too.", "Densities of states are of both spins, and are converged to about 5%, except beside narrow peaks and in dips. Those at the Fermi level are averaged over about 0.1 eV, so beside a steep edge they take in its tail.", "The rest of the states lies in shells that aren't named, such as most elements' outer s, or in no orbital, as between the atoms. Most metals' empty p shells aren't projected on, so their neighbours' counts and shares take in part of that weight.", "These states are calculated without spin–orbit coupling, which would split Pt 5d and Sn 5p.", "The remaining notes are on the crystal's structure and ground state.", "r²SCAN puts grey tin, the reference for Sn, about 0.1 eV per atom too far below white tin, the metal (against the real difference in Mehl et al., arXiv:2010.07168). So a metal's formation energy can be about 0.1 eV too high for each Sn atom, as our fit to measured intermetallics also finds, with a wide scatter. That changes its energy above the hull only where elemental Sn is a competing phase."], "values": {"filled_shells": {"Pd 4d": {"electrons_per_atom": 9.3, "centre_eV": -3.71, "lower_mark_eV": -5.3, "upper_mark_eV": -2.2}, "Pt 5d": {"electrons_per_atom": 9.0, "centre_eV": -3.81, "lower_mark_eV": -5.5, "upper_mark_eV": -2.2}, "Sn 5s": {"electrons_per_atom": 1.5, "centre_eV": -7.11, "lower_mark_eV": -9.9, "upper_mark_eV": -2.2}, "Sn 5p": {"electrons_per_atom": 2.4, "centre_eV": -3.18, "lower_mark_eV": -7.8, "upper_mark_eV": -0.6}}, "states_at_the_fermi_level_per_eV_per_atom": 0.47, "mean_states_per_eV_per_atom_in_ranges_from_the_fermi_level": {"−1.5 to 0 eV": 0.45, "−0.3 to 0 eV": 0.46, "0 to 0.3 eV": 0.46, "0 to 1.5 eV": 0.43}, "shares_at_the_fermi_level_percent": {"Sn 5p": 71, "Sn 5s": 12, "Pd 4d": 7, "Pt 5d": 4, "the rest": 5}, "states_at_the_fermi_level_per_eV_per_atom_of_its_element": {"Pd 4d": 0.19, "Pt 5d": 0.22, "Sn 5s": 0.08, "Sn 5p": 0.46}}, "structure": {"cell": {"a": 5.273, "b": 6.796, "c": 8.319, "alpha": 73.66, "beta": 89.14, "gamma": 73.04}, "sites": [["Pd", "2i", 0.1868, 0.4148, 0.393], ["Pt", "1a", 0, 0, 0], ["Sn", "2i", 0.1983, 0.1127, 0.2408], ["Sn", "2i", 0.2393, 0.2105, 0.7522], ["Sn", "2i", 0.2723, 0.716, 0.5416], ["Sn", "2i", 0.3754, 0.6187, 0.1127]], "relaxed_in": "r²SCAN", "starting_structure": "a calculated one from the Alexandria database"}, "ground_state": {"method": "r²SCAN", "program": "our DFT code", "energy_above_hull_meV_per_atom": 114, "magnetic_order": "none"}, "notes_on_the_results": {"notes": ["Within 1.5 eV of the Fermi level the density of states, per eV and atom and averaged over about 0.1 eV, is highest (0.54) at the lower end of that range. Within 1.5 eV of the Fermi level it is lowest (0.39) at the upper end of that range."]}, "run_times": {"this_property": ["Our DFT code, r²SCAN single point with density of states (11 atoms, 210 k-points, 1,287-point k-mesh for the density of states): 2.1 min on 16 vCPUs (Intel Xeon)."]}}